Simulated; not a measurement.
{"formula": "BaVO2(SeO3)F", "space_group": "Pbca", "property": "relaxed structure and formation energy", "method": {"name": "r²SCAN", "program": "dft", "known_error": "On oxides and halides in our tests, it missed measured formation enthalpies by 0.07 eV per atom and volumes by 1% on average. Its competing phases and elements may have used any of our builds. Put on one zero, their energies agreed within 0.13 meV per atom in nine of ten, but about one magnetic run in fifty ended in another state."}, "notes": ["A learned potential took the relaxation's first steps, and DFT finished it. No distortion of lower symmetry was looked for, except any that an order of spins or orbitals brings, so the crystal may be unstable against one.", "The hull is built from a list of measured and predicted phases of these elements, in the same method. Most of those were relaxed by a learned potential and then loosely by DFT, which in a few left the potential's cell as it was.", "In our tests the cohesive energies of 22 transition metals missed by 0.4 eV per atom on average, and a compound carries its elements' errors in proportion.", "A label such as O1 counts that element's sites, in the structure's order.", "Our list of phases has no other structure of this formula, so none was compared.", "In our tests on thirteen oxides of pentavalent V, the gap in r²SCAN was from 13% narrower than the measured one to 30% wider, and more often wider."], "structure": {"cell": {"a": 8.394, "b": 13.133, "c": 10.134}, "sites": [["Ba", "8c", 0.1344, 0.187, 0.2324], ["V", "8c", 0.074, 0.5961, 0.9482], ["Se", "8c", 0.1748, 0.5805, 0.544], ["O", "8c", 0.0385, 0.0152, 0.3764], ["O", "8c", 0.129, 0.6026, 0.3878], ["O", "8c", 0.1451, 0.1467, 0.559], ["O", "8c", 0.1484, 0.6694, 0.8339], ["O", "8c", 0.2365, 0.046, 0.042], ["F", "8c", 0.0938, 0.7028, 0.0914]], "relaxed_in": "r²SCAN", "before_relaxation": {"source": "a measured one from the Crystallography Open Database", "space_group": "Pbca", "cell": {"a": 8.397, "b": 13.174, "c": 10.054}, "sites": [["Ba", "8c", 0.1338, 0.1853, 0.2296], ["V", "8c", 0.0759, 0.5959, 0.9489], ["Se", "8c", 0.1758, 0.5821, 0.545], ["O", "8c", 0.0392, 0.0139, 0.373], ["O", "8c", 0.1312, 0.6039, 0.388], ["O", "8c", 0.1449, 0.1473, 0.5597], ["O", "8c", 0.1531, 0.6677, 0.8346], ["O", "8c", 0.2354, 0.0439, 0.0439], ["F", "8c", 0.0935, 0.7018, 0.0941]]}}, "values": {"formation_energy_eV_per_atom": -2.394, "energy_above_hull_meV_per_atom": 0, "cohesive_energy_eV_per_atom": 5.1, "band_gap_eV": 3.34, "gap_is_direct": true, "least_direct_gap_eV": 3.34, "density_g_per_cm3": 4.36, "volume_Å3_per_atom": 15.52, "magnetic_order": "none", "dimensions_of_bonding": 3, "is_polar": false, "nearest_neighbours_Å": {"V–O": 1.63, "Se–O": 1.66, "V–F": 2.02, "Ba–F": 2.63}, "neighbours": {"Ba": "2 F at 2.63 and 2.70 Å and 7 O at 2.76 to 3.10 Å [1 more O at 3.35 Å]", "V": "5 O (2 at 1.63 to 1.66, 2 at 1.96 to 1.97 and 1 at 2.28 Å, the nearest two 106° apart) and 1 F at 2.02 Å [VO₅F octahedron, uneven bonds, angles 78 to 106°]", "Se": "3 O (1 at 1.66, 1 at 1.74 and 1 at 1.75 Å) [SeO₃ trigonal pyramid]", "O1": "2 V at 1.66 and 2.28 Å (98° apart) and 1 Ba at 2.80 Å", "O2": "1 Se at 1.66 Å and 2 Ba at 2.76 and 2.77 Å", "O3 and O5": "1 Se at 1.74 to 1.75 Å, 1 V at 1.96 to 1.97 Å (Se–O–V 124 to 130°) and 1 Ba at 2.80 to 2.81 Å", "O4": "1 V at 1.63 Å and 2 Ba at 2.82 and 3.10 Å", "F": "1 V at 2.02 Å and 2 Ba at 2.63 and 2.70 Å"}, "shortest_distances_of_other_pairs_Å": {"V–V": 3.0, "Ba–V": 3.81}, "lowest_mixture_of_other_formulas": [{"formula": "BaV2O5(SeO3)", "space_group": "Pnma", "share_of_atoms": 0.444, "formation_energy_eV_per_atom": -2.325, "structure_is_from": "the Materials Project"}, {"formula": "BaSe2O5", "space_group": "P2_1/c", "share_of_atoms": 0.237, "formation_energy_eV_per_atom": -1.591, "structure_is_from": "the Materials Project"}, {"formula": "Ba2VO2F5", "space_group": "P-1", "share_of_atoms": 0.222, "formation_energy_eV_per_atom": -3.596, "structure_is_by_analogy": true}, {"formula": "V2O3(SeO3)2", "space_group": "P2_1/c", "share_of_atoms": 0.096, "formation_energy_eV_per_atom": -1.676, "structure_is_from": "the Materials Project"}], "energy_above_that_mixture_meV_per_atom": -23}, "measured": ["Measured at an unlisted temperature: a = 8.397 Å, b = 13.174 Å and c = 10.054 Å (Liang et al., Dalton Transactions, 2017; COD 7045075). The relaxed volume is 0.5% larger. In the measured cell, the relaxed fractional coordinates put every atom within 0.05 Å of its measured place.", "Measured: volume 15.45 Å³/atom (293 K, diffraction)."], "notes_on_the_results": {"notes": ["Through its 7 O and 2 F, Ba shares faces with 2 Ba, edges with 3 V, and corners with 2 V and 4 Se. Through its 5 O and 1 F, V shares edges with 3 Ba and 1 V, and corners with 2 Ba and 2 Se. Through its 3 O, Se shares corners with 4 Ba and 2 V.", "The formation energy is relative to bcc Ba, bcc V, trigonal Se, O₂ molecules and F₂ molecules.", "The relaxed crystal is itself among the listed phases, and the Materials Project or the COD lists a sample in its space group.", "No moments survive from a start with parallel spins.", "The band gap is direct, at Γ. The conduction bands are as low at the zone-boundary point k = (0, 0.5, 0), to within 0.01 eV. Here k is in the reciprocal axes of the conventional cell."]}, "run_times": {"relaxation_and_ground_state": ["The learned potential PET-OMat, first guess at the structure, which DFT may not use (72 atoms): 13 s on 4 vCPUs (Intel Xeon).", "r²SCAN single point (72 atoms, 12 k-points, spin-polarised): 85 s on 4 vCPUs (AMD EPYC 9R45).", "r²SCAN single point (72 atoms, 36 k-points): 34 s on 16 vCPUs (AMD EPYC).", "r²SCAN relaxation (72 atoms, 12 k-points, 8 steps): 6 s on one H100 GPU.", "r²SCAN single point with band energies (72 atoms, 12 k-points, bands at 28 k-points): 52 s on 16 vCPUs (AMD EPYC).", "r²SCAN single point with band energies (72 atoms, 12 k-points, bands at 12 k-points): 4 s on one H100 GPU.", "Together these used 29 vCPU-minutes and 9 s of an H100."]}}